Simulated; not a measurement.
{"formula": "Ni2TiAl", "space_group": "Fm-3m", "property": "relaxed structure and ground state", "method": {"name": "r²SCAN", "program": "VASP 6.6.1", "in_general": "The crystal is relaxed with density functional theory in VASP, a plane-wave PAW code, using r²SCAN, a meta-GGA functional, with spin. DFT starts from a learned potential's guess (PET-MAD or PET-OMat) where that lies near the starting structure, and from the starting structure too where the guess goes far. A few collinear magnetic orders are tried wherever a moment survives, and the relaxation keeps the starting symmetry unless such an order lowers it. All this is at 0 K, for perfectly ordered crystals, without zero-point energy, spin–orbit coupling, a Hubbard U or long-range dispersion forces. VASP gives the energies, forces and stresses, and our own optimiser moves the atoms and the cell, with the stress corrected for the finite cutoff."}, "values": {"volume_Å3_per_atom": 12.47, "density_g_per_cm3": 6.4, "formation_energy_eV_per_atom": -0.636, "cohesive_energy_eV_per_atom": 5.02, "band_gap_eV": 0.0, "magnetic_order": "none"}, "structure": {"cell": {"a": 5.843}, "sites": [["Ni", "8c", 0.25, 0.25, 0.25], ["Ti", "4a", 0, 0, 0], ["Al", "4b", 0.5, 0.5, 0.5]], "relaxed_in": "r²SCAN", "starting_structure": "a calculated one from the Materials Project", "before_relaxation": {"space_group": "Fm-3m", "cell": {"a": 5.845}, "sites": [["Ni", "8c", 0.25, 0.25, 0.25], ["Ti", "4a", 0, 0, 0], ["Al", "4b", 0.5, 0.5, 0.5]]}}, "notes_on_the_results": {"notes": ["Relaxed Ni₂TiAl: space group Fm-3m, 4 atoms in the primitive cell, 12.47 Å³ per atom, 6.40 g/cm³", "Neighbours: Ni has 4 Ti at 2.53 Å, 4 Al at 2.53 Å and 6 Ni at 2.92 Å. Ti has 8 Ni at 2.53 Å and 6 Al at 2.92 Å. Al has 8 Ni at 2.53 Å and 6 Ti at 2.92 Å.", "Formation energy: −0.636 eV per atom, from ferromagnetic fcc Ni (space group Fm-3m), ω-Ti (space group P6/mmm, lower in r²SCAN than its usual form) and fcc Al (space group Fm-3m).", "Cohesive energy: 5.02 eV per atom, from free atoms. The elements' own are Ni 4.63, Ti 4.67, Al 3.60. These all leave out spin–orbit coupling, which usually lowers a free atom's energy more than a bound one's, and so would probably lower the crystal's cohesive energy by up to about 0.05 eV per atom.", "Magnetism: no moments. No lower state came from starting with parallel or opposed spins.", "Band gap (r²SCAN): none, so it is a metal. The density of states at the Fermi level, averaged over about 0.1 eV, is 0.84 per eV per atom."]}, "run_times": {"this_calculation": ["VASP, r²SCAN single point, 15 runs (light settings): from 63 s (4 atoms, 8×8×8 k-mesh) to 11 min (8 atoms, 256 k-points, spin-polarised) on 4 vCPUs (AMD EPYC), summing to 80 min.", "The learned potential PET-OMat, finite-difference Hessian to precondition DFT's relaxation, 2 runs (4 atoms): 11 to 13 s each on 4 vCPUs (Intel Xeon).", "VASP, r²SCAN relaxation, 2 runs (4 atoms): 96 s (7×7×7 k-mesh, 2 steps) and 2.6 min (13×13×13 k-mesh, 1 step) on 4 vCPUs (AMD EPYC).", "VASP, r²SCAN single point with band energies (4 atoms, 1,024 k-points, bands at 96 k-points): 3.1 min on 4 vCPUs (AMD EPYC).", "Together these used 5.9 vCPU-hours."]}}